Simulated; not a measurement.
{"formula": "Ba2CaAl2As4", "space_group": "C2/m", "property": "point defect", "of": {"defect": "Ba on Ca's site"}, "method": {"name": "DD-RSH-CAM supercell at one k-point, with the atoms held where r²SCAN+rVV10 left them after a search in PBEsol, and corrected for its size", "program": "VASP 6.6.1, with our DFT code for the band gap and the permittivities, and pydefect 0.10.1 for the correction"}, "notes": ["Charges from +2 to −2 were calculated, in a supercell of 54 atoms whose images lie 11.0 Å apart. There, at one mean-value k-point, away from Γ, VASP relaxed 17 defect structures with PBEsol, and then, with r²SCAN+rVV10, the best at each charge that the defect held. A relaxation stops, often at its first step in the second functional, once it is predicted to gain under 4 meV more in the first or 8 meV in the second, and that gain is counted. One that runs out of steps may have up to 50 meV left. The size correction (after Kumagai and Oba) uses a static permittivity of 15.1 to 17.9 by axis.", "An electron that might trap itself beside it wasn't sought. Only the nearest neighbours are listed, so longer bonds may be left out."], "caution": "The crystal's structure or ground state is in some doubt; see the notes after the results.", "structure": {"cell": {"a": 15.914, "b": 4.129, "c": 7.767, "beta": 109.65}, "sites": [["Ba", "4i", 0.1235, 0, 0.5445], ["Ca", "2a", 0, 0, 0], ["Al", "4i", 0.3296, 0, 0.0231], ["As", "4i", 0.2106, 0, 0.181], ["As", "4i", 0.475, 0, 0.2502]], "relaxed_in": "r²SCAN+rVV10", "starting_structure": "a calculated one from the Alexandria database"}, "values": {"host_band_gap_eV": 0.9, "stable_charges": [0], "transition_levels": []}, "ground_state": {"method": "r²SCAN+rVV10", "program": "our DFT code", "energy_above_hull_meV_per_atom": 5, "magnetic_order": "none"}, "notes_on_the_results": {"notes": ["VASP then ran DD-RSH-CAM on one of the defect's structures and on the perfect cell, with the atoms held. Those are the states that were stable in r²SCAN or might become so, and the hybrid hasn't tested any other charge. The valence-band top is the perfect cell's highest level, moved by r²SCAN's step from its k-point to the true top, and the gap of 0.9 eV is DD-RSH-CAM's by our DFT code. DD-RSH-CAM's share of exact exchange falls from 100% at short range to 11% at long range, which is the inverse of the crystal's electronic permittivity, and is half way between at 0.4 Å.", "The defect is neutral at every Fermi level, with no level found in the gap. No positive state was found to be stable in the gap. No negative state was found to be stable in the gap.", "Counting from the valence-band top, the study from r²SCAN+rVV10's energies, in HSE06's gap of 0.8 eV, has no level in the gap.", "At a charge of 0, it has 6 As at 3.13 to 3.24 Å and 4 Al at 3.54 Å, where Ca had 6 As at 2.95 to 3.17 Å and 4 Al at 3.46 Å.", "The remaining notes are on the crystal's structure and ground state.", "At its size, the gap in r²SCAN+rVV10 is typically 20 to 40% too narrow, by our tests, and can be under half the real one."], "on_the_method": {"known_error": "This sort of defect wasn't checked systematically, but donors' levels deeper than 0.1 eV were 0.4 eV from measured ones on average, and anion vacancies' 0.2 eV."}}, "run_times": {"this_property": ["Our DFT code, r²SCAN DFPT permittivity and Born charges with their ground state (9 atoms, 160 k-points, further k-points of its own for the field's response): 68 s on 16 vCPUs (AMD EPYC).", "Our DFT code, RPA@r²SCAN dielectric matrix at one q-point with its ground state (9 atoms, 3 k-points, 1,002 empty bands, 150 eV screening cutoff): 9 s on 16 vCPUs (AMD EPYC).", "Our DFT code, DD-RSH-CAM single point (9 atoms, 80 k-points): 4.1 min on 16 vCPUs (Intel Xeon).", "Our DFT code, DD-RSH-CAM's screened stand-in single point with band energies (9 atoms, 80 k-points, bands at 2 k-points): 88 s on 16 vCPUs (AMD EPYC).", "Our DFT code, r²SCAN single point, 2 runs (9 atoms): 9 s (48 k-points) and 16 s (160 k-points) on 4 vCPUs (AMD EPYC).", "Our DFT code, r²SCAN single point with band energies (9 atoms, 96 k-points, bands at 178 k-points): 15 s on 16 vCPUs (AMD EPYC).", "Our DFT code, r²SCAN single point with band energies, 2 runs (9 atoms, 96 k-points): 19 s (bands at 32 k-points) and 19 s (bands at 26 k-points) on 4 vCPUs (AMD EPYC).", "Our DFT code, HSE06 single point with band energies (9 atoms, 80 k-points, bands at 2 k-points): 2.4 min on 16 vCPUs (AMD EPYC).", "Our DFT code, r²SCAN single point with band energies (9 atoms, 80 k-points, bands at 4 k-points): 10 s on 4 vCPUs (AMD EPYC).", "Our DFT code, r²SCAN DFPT Γ-point phonons, permittivity and Born charges with their ground state (9 atoms, 160 k-points, further k-points of its own for the field's response): 95 s on 16 vCPUs (AMD EPYC).", "pydefect, finite-size charge corrections, 14 runs: 2 to 3 s each on 4 vCPUs (Intel Xeon), summing to 34 s.", "Its runs, timed or not, include those on the perfect crystal, and the semilocal search for the defect's structures."]}}